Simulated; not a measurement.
{"material": "amorphous Al₀.₆Ta₀.₄O₁.₉ on Si", "family": "amorphous insulators on silicon, germanium and other cubic channels", "design": {"channel": "Si", "host": "Al", "guest": "Ta", "share": 0.4, "nitrogen": 0}, "what": "one periodic stack of amorphous Al₀.₆Ta₀.₄O₁.₉ and Si(001), with two interfaces", "formula": "Al24Ta16O92Si88", "method": "A stack is periodic, with two abrupt interfaces on Si(001), and has no native oxide, interlayer, hydrogen or fixed charge. The insulator has just enough extra anions to take the electrons of the faces' cut bonds. The insulator was melted and quenched between the faces by the learned potential PET-MAD, with every mass set to 25 u, under restraints that keep the channel whole, its back bonds free of anions, the anions apart and the film unpolarised. Then r²SCAN relaxed it for up to about eight steps at one k-point, with the channel's inner planes held, and lined up the two sides by the potentials at their atoms. The insulator's edges are medians over 6 cells of the glass alone, which PET-MAD quenched and r²SCAN relaxed. They are from PBE0 with 1/ε∞ of exact exchange, in one snapshot of PET-MAD's zero-point and 300 K vibrations. The channel's edges are HSE06's at r²SCAN's lattice, with the valence edge raised as spin–orbit coupling raises r²SCAN's. The code is our DFT code, but for the channel's lattice and spin–orbit shift and the glass's ε∞, which are VASP's.", "check_against_measurements": {"summary": "This method failed its check, against internal photoemission from one group on 12 channels and photoemission from seven groups on silicon. Between channels, a change in the insulator's conduction edge over the channel's valence edge was 0.68 eV off (root mean square), where 0.5 was allowed and predicting no change gives 0.70. A change of insulator was 0.69 eV off for electrons, against 0.64, and 0.87 for holes, against 0.92. Without silica, both were about twice as far off as predicting no change. Against internal photoemission, the conduction edges of insulators other than silica lay 0.5 eV too low on silicon, on average, and 0.5 eV too high on germanium. Barriers for holes were 0.7 eV too high on average, and Al₂O₃'s and HfO₂'s on silicon 0.9 to 2.3 eV too high. Nine of the alloy channels weren't compared, SiGe among them. The channel's gap, which the barrier for electrons subtracts, is unchecked, as are the density, the permittivity and the bonds.", "properties": {}}, "caveats": ["The potential feels no long-range field, and it sets where the ions near the interface end up, and so the interface's dipole. Melting eight pairs again in r²SCAN moved their mean barriers by up to 0.7 eV, and the standard errors leave that out.", "A stack has a gap if r²SCAN gives it over 0.3 eV at its one k-point. The others are averaged in, and the mean is unsound if they are the majority.", "By our own rule, a cell is partly crystallised if its cations' strongest Bragg peak is over half a perfect crystal's. Glassy ones have 0.15 to 0.4 of it, and some lie between.", "The hybrid's gaps of these glasses can miss those of real films by about 2 eV either way. Silica's is 9.9 eV against a measured 8.9 (Afanas'ev and Stesmans, 2000)."], "why_null": "On silicon, melts by this potential put the conduction edges of Al₂O₃, AlN and ZrO₂ 0.9 to 1.7 eV below those from internal photoemission, so such melts' barriers are left null where the cations are mostly Al or mostly Zr.", "against_photoemission": "This very pair wasn't compared. In the check's Al₂O₃ on Si, the insulator's conduction edge over the channel's valence edge is 1.37 eV below the median of 4 series of measurements (whose values span 0.6 eV), and the barrier for holes is 1.87 eV above the median of 6 series of measurements (whose values span 1.0 eV). This design may miss by another amount.", "this_stack": {"electron_barrier_ev": null, "hole_barrier_ev": null, "r2scan_gap_at_one_k_point_ev": 0.348}, "mean_of_all_stacks": {"electron_barrier_ev": null, "hole_barrier_ev": null, "percent_with_a_gap": 70.0}, "partly_crystallised": false, "strongest_bragg_peak_of_the_cations": 0.211, "mean_atom_of_the_channel_faces": {"bonds_to_insulator_anions": 2.0, "bonds_to_insulator_cations": 0.0, "bonds_along_the_face": 0.0, "share_with_under_four_bonds": 0.0}, "largest_force_left_ev_angstrom": 0.141, "quench_ps": 13.8, "structure_from_learned_potential": {"lattice_angstrom": [[10.88, 0.0, 0.0], [0.0, 10.88, 0.0], [0.0, 0.0, 32.542]], "sites_fractional": [["Si", 0.0196, 0.0217, 0.4194], ["Si", 0.2295, 0.2324, 0.4142], ["Si", 0.0249, 0.5116, 0.4263], ["Si", 0.2213, 0.7299, 0.4192], ["Si", 0.5302, 0.0227, 0.4147], ["Si", 0.7373, 0.2271, 0.4212], ["Si", 0.5042, 0.5557, 0.4264], ["Si", 0.7256, 0.7415, 0.4123], ["Si", 0.1227, 0.3809, 0.3769], ["Si", 0.38, 0.1281, 0.3758], ["Si", 0.119, 0.8742, 0.3779], ["Si", 0.3696, 0.6334, 0.3763], ["Si", 0.6185, 0.3839, 0.3858], ["Si", 0.8744, 0.1249, 0.3766], ["Si", 0.6223, 0.8785, 0.3705], ["Si", 0.8762, 0.6171, 0.3809], ["Si", 0.9992, 0.2523, 0.335], ["Si", 0.251, 0.9978, 0.3357], ["Si", 0.9955, 0.7462, 0.3363], ["Si", 0.2512, 0.5004, 0.3348], ["Si", 0.5038, 0.2591, 0.3367], ["Si", 0.7544, 0.002, 0.3329], ["Si", 0.4951, 0.7511, 0.3327], ["Si", 0.748, 0.4962, 0.338], ["Si", 0.125, 0.125, 0.2925], ["Si", 0.375, 0.375, 0.2925], ["Si", 0.125, 0.625, 0.2925], ["Si", 0.375, 0.875, 0.2925], ["Si", 0.625, 0.125, 0.2925], ["Si", 0.875, 0.375, 0.2925], ["Si", 0.625, 0.625, 0.2925], ["Si", 0.875, 0.875, 0.2925], ["Si", 0.0, 0.0, 0.2507], ["Si", 0.25, 0.25, 0.2507], ["Si", 0.0, 0.5, 0.2507], ["Si", 0.25, 0.75, 0.2507], ["Si", 0.5, 0.0, 0.2507], ["Si", 0.75, 0.25, 0.2507], ["Si", 0.5, 0.5, 0.2507], ["Si", 0.75, 0.75, 0.2507], ["Si", 0.125, 0.375, 0.209], ["Si", 0.375, 0.125, 0.209], ["Si", 0.125, 0.875, 0.209], ["Si", 0.375, 0.625, 0.209], ["Si", 0.625, 0.375, 0.209], ["Si", 0.875, 0.125, 0.209], ["Si", 0.625, 0.875, 0.209], ["Si", 0.875, 0.625, 0.209], ["Si", 0.0, 0.25, 0.1672], ["Si", 0.25, 0.0, 0.1672], ["Si", 0.0, 0.75, 0.1672], ["Si", 0.25, 0.5, 0.1672], ["Si", 0.5, 0.25, 0.1672], ["Si", 0.75, 0.0, 0.1672], ["Si", 0.5, 0.75, 0.1672], ["Si", 0.75, 0.5, 0.1672], ["Si", 0.125, 0.125, 0.1254], ["Si", 0.375, 0.375, 0.1254], ["Si", 0.125, 0.625, 0.1254], ["Si", 0.375, 0.875, 0.1254], ["Si", 0.625, 0.125, 0.1254], ["Si", 0.875, 0.375, 0.1254], ["Si", 0.625, 0.625, 0.1254], ["Si", 0.875, 0.875, 0.1254], ["Si", 0.9991, 0.9986, 0.0833], ["Si", 0.2549, 0.2471, 0.0828], ["Si", 0.0006, 0.4977, 0.0847], ["Si", 0.2555, 0.7476, 0.0824], ["Si", 0.4995, 0.9955, 0.0823], ["Si", 0.7499, 0.2531, 0.0839], ["Si", 0.4985, 0.4977, 0.0824], ["Si", 0.7503, 0.7533, 0.0836], ["Si", 0.1301, 0.3784, 0.0433], ["Si", 0.3738, 0.1159, 0.0392], ["Si", 0.1263, 0.8723, 0.0424], ["Si", 0.3771, 0.6197, 0.0381], ["Si", 0.6248, 0.3728, 0.0406], ["Si", 0.8743, 0.1292, 0.0425], ["Si", 0.6257, 0.872, 0.0393], ["Si", 0.877, 0.6252, 0.0446], ["Si", 0.0251, 0.2347, 0.0039], ["Si", 0.2227, 0.0117, 0.9971], ["Si", 0.0203, 0.7264, 0.0027], ["Si", 0.2255, 0.5162, 0.9966], ["Si", 0.5178, 0.2261, 0.9998], ["Si", 0.7295, 0.0267, 0.0012], ["Si", 0.5286, 0.7191, 0.9973], ["Si", 0.7407, 0.518, 0.0024], ["O", 0.9456, 0.3644, 0.7008], ["Al", 0.3058, 0.148, 0.8612], ["O", 0.9766, 0.1349, 0.6563], ["O", 0.3928, 0.4883, 0.6139], ["O", 0.4876, 0.5829, 0.891], ["O", 0.9798, 0.0813, 0.578], ["O", 0.4755, 0.9556, 0.4542], ["Ta", 0.8461, 0.1498, 0.7796], ["O", 0.6843, 0.6948, 0.5945], ["O", 0.7703, 0.2518, 0.8154], ["O", 0.2119, 0.2047, 0.6545], ["O", 0.1004, 0.6586, 0.8303], ["O", 0.4296, 0.9147, 0.7717], ["O", 0.3266, 0.8854, 0.6994], ["O", 0.0135, 0.5749, 0.9062], ["O", 0.4042, 0.3865, 0.6833], ["Ta", 0.9233, 0.4334, 0.9164], ["Ta", 0.7121, 0.8795, 0.6808], ["O", 0.6063, 0.4432, 0.8226], ["Al", 0.4278, 0.7252, 0.906], ["O", 0.1771, 0.4955, 0.6842], ["Al", 0.1473, 0.8539, 0.7476], ["Ta", 0.0655, 0.7424, 0.541], ["O", 0.6393, 0.9443, 0.8182], ["O", 0.7764, 0.3062, 0.6337], ["O", 0.817, 0.7349, 0.8138], ["O", 0.6833, 0.8061, 0.519], ["Al", 0.828, 0.0178, 0.5788], ["O", 0.0864, 0.8209, 0.696], ["Al", 0.9227, 0.3169, 0.4959], ["O", 0.2931, 0.0561, 0.503], ["O", 0.1807, 0.9519, 0.6269], ["O", 0.777, 0.1726, 0.7247], ["O", 0.1037, 0.9072, 0.5369], ["Al", 0.3345, 0.3259, 0.9289], ["Al", 0.9335, 0.7728, 0.7142], ["O", 0.852, 0.9727, 0.5277], ["O", 0.1293, 0.1243, 0.4242], ["Al", 0.7848, 0.8855, 0.8287], ["O", 0.3484, 0.5502, 0.8141], ["O", 0.2667, 0.7467, 0.762], ["O", 0.9408, 0.7327, 0.5035], ["Al", 0.3513, 0.6689, 0.503], ["O", 0.2857, 0.9822, 0.8637], ["O", 0.0572, 0.1964, 0.5069], ["O", 0.827, 0.465, 0.9659], ["Al", 0.7469, 0.2913, 0.5787], ["O", 0.2611, 0.4479, 0.9538], ["O", 0.0114, 0.8036, 0.7679], ["Ta", 0.1161, 0.1035, 0.6153], ["O", 0.6223, 0.6484, 0.4335], ["O", 0.1236, 0.1261, 0.9902], ["O", 0.2458, 0.9509, 0.9526], ["O", 0.6524, 0.0324, 0.6628], ["Al", 0.2199, 0.8964, 0.9031], ["O", 0.0662, 0.8395, 0.8941], ["Al", 0.5879, 0.0616, 0.6139], ["O", 0.8587, 0.3272, 0.5445], ["O", 0.1271, 0.6215, 0.4356], ["Ta", 0.2362, 0.2106, 0.5136], ["O", 0.1186, 0.5226, 0.7689], ["Ta", 0.9409, 0.6399, 0.7924], ["Ta", 0.3345, 0.5539, 0.6664], ["Al", 0.0726, 0.207, 0.9148], ["O", 0.6374, 0.6179, 0.9867], ["O", 0.8288, 0.908, 0.7199], ["O", 0.9988, 0.2913, 0.9572], ["Ta", 0.097, 0.4129, 0.7261], ["O", 0.2649, 0.7324, 0.8987], ["O", 0.4173, 0.6305, 0.708], ["Al", 0.0056, 0.0319, 0.5181], ["O", 0.7996, 0.9833, 0.9599], ["O", 0.2061, 0.1733, 0.5728], ["O", 0.2351, 0.2055, 0.9098], ["O", 0.4122, 0.1346, 0.7164], ["Al", 0.1103, 0.6852, 0.8843], ["O", 0.9924, 0.4391, 0.4686], ["Al", 0.7612, 0.4068, 0.8317], ["O", 0.6313, 0.1232, 0.4311], ["Ta", 0.5728, 0.7767, 0.5584], ["O", 0.2087, 0.6489, 0.5305], ["O", 0.4208, 0.5617, 0.4683], ["O", 0.8783, 0.4867, 0.8069], ["O", 0.3908, 0.3449, 0.8775], ["O", 0.988, 0.9809, 0.4661], ["O", 0.4543, 0.279, 0.9592], ["Al", 0.3609, 0.9157, 0.4864], ["O", 0.0049, 0.0635, 0.9129], ["Al", 0.1589, 0.1682, 0.775], ["O", 0.1981, 0.2831, 0.7362], ["O", 0.829, 0.737, 0.6677], ["Al", 0.8257, 0.8469, 0.4939], ["O", 0.477, 0.6077, 0.5449], ["O", 0.4696, 0.7656, 0.9551], ["O", 0.7088, 0.1288, 0.5835], ["Al", 0.8312, 0.7446, 0.6131], ["O", 0.4803, 0.8287, 0.8692], ["O", 0.0018, 0.2095, 0.7709], ["Ta", 0.4751, 0.9526, 0.8306], ["O", 0.1932, 0.0161, 0.7543], ["O", 0.3503, 0.3394, 0.5362], ["O", 0.7857, 0.4342, 0.8839], ["Al", 0.3469, 0.0055, 0.7362], ["Al", 0.2216, 0.6254, 0.795], ["O", 0.912, 0.6228, 0.7355], ["O", 0.8129, 0.258, 0.4623], ["Al", 0.4241, 0.7808, 0.7303], ["Ta", 0.4609, 0.4756, 0.8492], ["O", 0.5761, 0.8163, 0.7082], ["O", 0.9739, 0.7134, 0.5896], ["O", 0.4167, 0.812, 0.524], ["O", 0.2692, 0.6974, 0.643], ["O", 0.8717, 0.0027, 0.8046], ["Ta", 0.9201, 0.9186, 0.923], ["O", 0.2244, 0.1996, 0.8199], ["O", 0.7871, 0.8371, 0.4435], ["O", 0.6057, 0.3707, 0.5705], ["O", 0.955, 0.7926, 0.9637], ["O", 0.2815, 0.7847, 0.4632], ["Ta", 0.3758, 0.2257, 0.6699], ["Ta", 0.857, 0.236, 0.6772], ["O", 0.471, 0.1699, 0.6263], ["O", 0.2664, 0.2813, 0.461], ["O", 0.8027, 0.9059, 0.6164], ["O", 0.5492, 0.9222, 0.5887], ["O", 0.8139, 0.8834, 0.8814], ["O", 0.6247, 0.1262, 0.9872], ["Ta", 0.4578, 0.4453, 0.5636], ["Al", 0.2122, 0.8355, 0.6624], ["O", 0.1219, 0.6237, 0.9867], ["O", 0.4626, 0.116, 0.8455], ["O", 0.0092, 0.3199, 0.8833]]}, "structure_after_r2scan": {"lattice_angstrom": [[10.88, 0.0, 0.0], [0.0, 10.88, 0.0], [0.0, 0.0, 32.542]], "sites_fractional": [["Si", 0.0161, 0.0204, 0.4181], ["Si", 0.2265, 0.228, 0.4131], ["Si", 0.0252, 0.5115, 0.4248], ["Si", 0.2214, 0.7296, 0.418], ["Si", 0.5303, 0.0232, 0.4139], ["Si", 0.7363, 0.2275, 0.42], ["Si", 0.5059, 0.5538, 0.4249], ["Si", 0.7242, 0.7405, 0.411], ["Si", 0.1221, 0.379, 0.3766], ["Si", 0.3793, 0.1269, 0.3756], ["Si", 0.1177, 0.8737, 0.3776], ["Si", 0.3698, 0.6327, 0.376], ["Si", 0.6179, 0.3841, 0.3858], ["Si", 0.8726, 0.1253, 0.376], ["Si", 0.6207, 0.8781, 0.37], ["Si", 0.8761, 0.6169, 0.3808], ["Si", 0.9986, 0.2511, 0.3345], ["Si", 0.2501, 0.9975, 0.3354], ["Si", 0.9951, 0.7451, 0.3358], ["Si", 0.2509, 0.4996, 0.3345], ["Si", 0.5035, 0.2586, 0.3364], ["Si", 0.7534, 0.0011, 0.3325], ["Si", 0.4945, 0.7505, 0.3322], ["Si", 0.7477, 0.4962, 0.3377], ["Si", 0.125, 0.125, 0.2925], ["Si", 0.375, 0.375, 0.2925], ["Si", 0.125, 0.625, 0.2925], ["Si", 0.375, 0.875, 0.2925], ["Si", 0.625, 0.125, 0.2925], ["Si", 0.875, 0.375, 0.2925], ["Si", 0.625, 0.625, 0.2925], ["Si", 0.875, 0.875, 0.2925], ["Si", 0.0, 0.0, 0.2507], ["Si", 0.25, 0.25, 0.2507], ["Si", 0.0, 0.5, 0.2507], ["Si", 0.25, 0.75, 0.2507], ["Si", 0.5, 0.0, 0.2507], ["Si", 0.75, 0.25, 0.2507], ["Si", 0.5, 0.5, 0.2507], ["Si", 0.75, 0.75, 0.2507], ["Si", 0.125, 0.375, 0.209], ["Si", 0.375, 0.125, 0.209], ["Si", 0.125, 0.875, 0.209], ["Si", 0.375, 0.625, 0.209], ["Si", 0.625, 0.375, 0.209], ["Si", 0.875, 0.125, 0.209], ["Si", 0.625, 0.875, 0.209], ["Si", 0.875, 0.625, 0.209], ["Si", 0.0, 0.25, 0.1672], ["Si", 0.25, 0.0, 0.1672], ["Si", 0.0, 0.75, 0.1672], ["Si", 0.25, 0.5, 0.1672], ["Si", 0.5, 0.25, 0.1672], ["Si", 0.75, 0.0, 0.1672], ["Si", 0.5, 0.75, 0.1672], ["Si", 0.75, 0.5, 0.1672], ["Si", 0.125, 0.125, 0.1254], ["Si", 0.375, 0.375, 0.1254], ["Si", 0.125, 0.625, 0.1254], ["Si", 0.375, 0.875, 0.1254], ["Si", 0.625, 0.125, 0.1254], ["Si", 0.875, 0.375, 0.1254], ["Si", 0.625, 0.625, 0.1254], ["Si", 0.875, 0.875, 0.1254], ["Si", 0.0, 0.9983, 0.0831], ["Si", 0.2553, 0.2466, 0.0828], ["Si", 0.0007, 0.498, 0.0846], ["Si", 0.2553, 0.7481, 0.0821], ["Si", 0.4994, 0.9959, 0.0822], ["Si", 0.7502, 0.2529, 0.0835], ["Si", 0.4996, 0.4965, 0.0823], ["Si", 0.7515, 0.7526, 0.0836], ["Si", 0.1311, 0.3785, 0.0432], ["Si", 0.3744, 0.1173, 0.0386], ["Si", 0.1278, 0.8744, 0.0411], ["Si", 0.3776, 0.6193, 0.0383], ["Si", 0.6256, 0.3726, 0.0395], ["Si", 0.8757, 0.1285, 0.0421], ["Si", 0.6271, 0.8726, 0.0396], ["Si", 0.878, 0.6251, 0.0438], ["Si", 0.0266, 0.2353, 0.0041], ["Si", 0.2245, 0.0152, 0.9958], ["Si", 0.0232, 0.7258, 0.0026], ["Si", 0.2272, 0.5151, 0.9966], ["Si", 0.5187, 0.2256, 0.9988], ["Si", 0.7296, 0.0269, 0.0014], ["Si", 0.5302, 0.7197, 0.9987], ["Si", 0.741, 0.5189, 0.0018], ["O", 0.9358, 0.3763, 0.698], ["Al", 0.3064, 0.1514, 0.858], ["O", 0.9809, 0.1461, 0.6563], ["O", 0.3972, 0.4908, 0.6126], ["O", 0.4954, 0.5887, 0.8926], ["O", 0.9822, 0.0821, 0.5787], ["O", 0.4768, 0.9583, 0.4542], ["Ta", 0.8401, 0.1438, 0.7797], ["O", 0.6871, 0.697, 0.5937], ["O", 0.77, 0.2548, 0.8142], ["O", 0.2172, 0.215, 0.6538], ["O", 0.1047, 0.6679, 0.8304], ["O", 0.4344, 0.924, 0.7696], ["O", 0.3351, 0.897, 0.6976], ["O", 0.019, 0.5725, 0.9044], ["O", 0.4016, 0.3984, 0.6838], ["Ta", 0.9257, 0.4331, 0.9158], ["Ta", 0.724, 0.8814, 0.6773], ["O", 0.6138, 0.4549, 0.8216], ["Al", 0.4277, 0.7272, 0.9084], ["O", 0.176, 0.5174, 0.6807], ["Al", 0.1496, 0.8617, 0.7455], ["Ta", 0.07, 0.7436, 0.5386], ["O", 0.6338, 0.9257, 0.8189], ["O", 0.774, 0.3064, 0.6322], ["O", 0.8286, 0.73, 0.8113], ["O", 0.6911, 0.8135, 0.5187], ["Al", 0.8315, 0.0188, 0.5784], ["O", 0.098, 0.8226, 0.6933], ["Al", 0.9222, 0.3173, 0.4941], ["O", 0.2945, 0.0586, 0.5038], ["O", 0.1882, 0.9626, 0.626], ["O", 0.779, 0.1747, 0.7242], ["O", 0.1067, 0.909, 0.5354], ["Al", 0.3369, 0.3269, 0.9276], ["Al", 0.946, 0.7669, 0.7098], ["O", 0.8565, 0.9755, 0.5278], ["O", 0.1274, 0.1207, 0.426], ["Al", 0.7822, 0.8756, 0.8296], ["O", 0.3601, 0.5681, 0.8161], ["O", 0.2694, 0.7595, 0.762], ["O", 0.9459, 0.7377, 0.5012], ["Al", 0.3556, 0.6712, 0.501], ["O", 0.2804, 0.9853, 0.8601], ["O", 0.0584, 0.1951, 0.5061], ["O", 0.8242, 0.4682, 0.9635], ["Al", 0.7479, 0.2916, 0.5774], ["O", 0.2634, 0.4475, 0.9532], ["O", 0.0128, 0.8, 0.7634], ["Ta", 0.1181, 0.1121, 0.6149], ["O", 0.6221, 0.6482, 0.433], ["O", 0.1265, 0.1312, 0.9862], ["O", 0.2497, 0.9575, 0.9506], ["O", 0.6676, 0.0378, 0.661], ["Al", 0.2205, 0.901, 0.9017], ["O", 0.0682, 0.8427, 0.8928], ["Al", 0.5917, 0.0654, 0.6135], ["O", 0.8616, 0.3255, 0.5435], ["O", 0.1279, 0.6211, 0.4351], ["Ta", 0.2376, 0.2143, 0.5121], ["O", 0.1335, 0.5365, 0.7701], ["Ta", 0.9588, 0.6399, 0.7918], ["Ta", 0.3385, 0.5645, 0.6644], ["Al", 0.0741, 0.2051, 0.9169], ["O", 0.6379, 0.6193, 0.9859], ["O", 0.8416, 0.9054, 0.7161], ["O", 0.9975, 0.2942, 0.9575], ["Ta", 0.0789, 0.4539, 0.7226], ["O", 0.2657, 0.7343, 0.8992], ["O", 0.4175, 0.6428, 0.7067], ["Al", 0.0088, 0.0335, 0.5167], ["O", 0.7988, 0.9811, 0.9596], ["O", 0.2041, 0.1839, 0.5727], ["O", 0.2361, 0.2091, 0.906], ["O", 0.4056, 0.1497, 0.717], ["Al", 0.1123, 0.6885, 0.8859], ["O", 0.9924, 0.4396, 0.4676], ["Al", 0.7677, 0.4105, 0.8291], ["O", 0.6313, 0.1233, 0.4307], ["Ta", 0.5779, 0.7815, 0.5567], ["O", 0.2142, 0.6499, 0.5291], ["O", 0.4246, 0.5598, 0.468], ["O", 0.8867, 0.487, 0.8016], ["O", 0.395, 0.353, 0.8762], ["O", 0.9788, 0.9783, 0.4653], ["O", 0.4557, 0.2743, 0.9571], ["Al", 0.3613, 0.918, 0.4855], ["O", 0.0031, 0.0628, 0.9125], ["Al", 0.1568, 0.1837, 0.7709], ["O", 0.1614, 0.3102, 0.7346], ["O", 0.8399, 0.7324, 0.6657], ["Al", 0.8359, 0.8578, 0.4903], ["O", 0.4849, 0.6117, 0.5437], ["O", 0.4697, 0.7693, 0.9568], ["O", 0.7112, 0.1286, 0.582], ["Al", 0.8366, 0.741, 0.6107], ["O", 0.4707, 0.8324, 0.8707], ["O", 0.9977, 0.1917, 0.7748], ["Ta", 0.4708, 0.952, 0.831], ["O", 0.1905, 0.0247, 0.7504], ["O", 0.3498, 0.3444, 0.5352], ["O", 0.7936, 0.4394, 0.8806], ["Al", 0.3469, 0.0159, 0.736], ["Al", 0.2329, 0.638, 0.7958], ["O", 0.9485, 0.607, 0.7304], ["O", 0.8124, 0.2565, 0.4616], ["Al", 0.4332, 0.794, 0.7279], ["Ta", 0.4698, 0.4846, 0.85], ["O", 0.5854, 0.8227, 0.7052], ["O", 0.9785, 0.7127, 0.5871], ["O", 0.4213, 0.8145, 0.5227], ["O", 0.2834, 0.7098, 0.639], ["O", 0.8584, 0.994, 0.8038], ["Ta", 0.9189, 0.9171, 0.9233], ["O", 0.2466, 0.2023, 0.8122], ["O", 0.7829, 0.8379, 0.4422], ["O", 0.607, 0.3713, 0.5685], ["O", 0.9596, 0.7907, 0.9624], ["O", 0.2832, 0.7859, 0.4622], ["Ta", 0.3788, 0.237, 0.6693], ["Ta", 0.8552, 0.2414, 0.6766], ["O", 0.4775, 0.1738, 0.6275], ["O", 0.2672, 0.2804, 0.4596], ["O", 0.8094, 0.9034, 0.6155], ["O", 0.5536, 0.9248, 0.589], ["O", 0.8145, 0.8724, 0.8815], ["O", 0.6259, 0.1256, 0.986], ["Ta", 0.4609, 0.4492, 0.5615], ["Al", 0.2243, 0.845, 0.66], ["O", 0.1242, 0.6232, 0.9856], ["O", 0.4671, 0.1141, 0.8466], ["O", 0.0097, 0.3152, 0.8837]]}, "definitions": "The barrier for holes is the channel's valence edge less the insulator's, and that for electrons is the insulator's conduction edge less the channel's. By our own rule, the glass's valence edge passes over one filled level for every 20 anions, which in oxides usually puts it 0.2 to 0.7 eV under the highest, and with nitrogen can put it further. Its conduction edge passes over up to as many empty levels that are spread over fewer than ten atoms.", "run_times": ["r²SCAN and HSE06 on the channel's crystal in our DFT code (8 atoms): 26 s on 16 vCPUs (Intel Xeon).", "melt, quench and vibrations of the glass with PET-MAD, 6 runs (110 atoms): 2,132 to 2,252 s each on 4 vCPUs (AMD EPYC).", "r²SCAN relaxation of the glass in our DFT code, 6 runs (110 atoms): 205 to 323 s each on 16 vCPUs (AMD EPYC, Intel Xeon).", "levels of the glass in our DFT code, once with HSE06 and twice with dielectric-dependent PBE0, 6 runs (110 atoms): 183 to 778 s each on 16 vCPUs (AMD EPYC, Intel Xeon).", "melt and quench of the insulator on the channel with PET-MAD, 10 runs (220 atoms): 683 to 1,716 s each on 16 vCPUs (AMD EPYC, Intel Xeon).", "r²SCAN relaxation of the stack in our DFT code, 10 runs (220 atoms): 88 to 521 s each on 16 vCPUs (AMD EPYC, Intel Xeon)."]}